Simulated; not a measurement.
{"formula": "SrNiPu2N4", "space_group": "Cmcm", "property": "orbital make-up of the electronic states", "method": {"name": "r²SCAN, with Löwdin's projections of the states", "program": "our DFT code", "known_error": "In our tests on 61 crystals, our DFT code and VASP agreed within 0.05 eV on a centre and 1 point on a share nine times in ten, but another choice of orbitals often changes a share by 10 to 60% of itself, and typically moves a centre by 0.1 eV, or by 0.3 for an early metal's d and 0.7 for a metal's p."}, "notes": ["Our DFT code projects the states on free atoms' orbitals, made orthogonal by Löwdin's method, and our own script averages over energy, so counts and shares are approximate.", "A shell's centre is the mean energy of the middle 80% of its filled states, over all its element's atoms, and its marks are the means around their 10% and 90% points. Its count includes its share of the bonds, so a formally empty shell has one too.", "What a shell has below the lowest energy that is counted, as in the 2s bands of N, O and F, is left out, so its count can be short.", "Energies are from the Fermi level, and states are counted down to −12 eV. A shell may have gaps between its marks, so its centre is a mean and needn't be a level. Weight in a distant band can pull a mark far out, and the centre too.", "In reality the 5f states of Pu are much changed by spin–orbit coupling and by correlation, which are left out, so their figures are only a rough guide.", "Densities of states are of both spins, and are converged to about 5%, except beside narrow peaks and in dips. Those at the Fermi level are averaged over about 0.1 eV, so beside a steep edge they take in its tail.", "The rest of the states lies in shells that aren't named, such as most elements' outer s, or in no orbital, as between the atoms. Most metals' empty p shells aren't projected on, so their neighbours' counts and shares take in part of that weight.", "The empty d shell of Sr is projected on for the shares, and not for the counts.", "The d shells of Sr and Pu are wide enough to take in part of the neighbours' states, so their weight in the filled states and at the Fermi level can be too high.", "The remaining notes are on the crystal's structure and ground state.", "A partly filled 5f shell has several states in r²SCAN, and a calculation can end in one that is up to 0.1 eV per atom above the lowest, with another gap and another ranking of the magnetic orders. In our tests, r²SCAN's volumes for metals with moments on plutonium ran from 6% too small to 10% too large.", "The ground state's moments on plutonium are the spins alone, without the orbital moments that spin–orbit coupling brings. The real moments on plutonium, and their order, may be quite different, and in many such metals they vanish.", "DFT can miss strong correlation in the 5f bands of plutonium, so the real states at the Fermi level may be quite different.", "r²SCAN can give a metal moments that are too large, or that the real one lacks, and can choose the wrong order."], "caution": "The crystal's structure or ground state is in some doubt; see the notes after the results.", "values": {"filled_shells": {"Ni 3d": {"electrons_per_atom": 8.5, "centre_eV": -2.45, "lower_mark_eV": -4.7, "upper_mark_eV": -0.8}, "Pu 6d": {"electrons_per_atom": 1.8, "centre_eV": -3.44, "lower_mark_eV": -5.3, "upper_mark_eV": -1.2}, "Pu 5f": {"electrons_per_atom": 5.0, "centre_eV": -1.58, "lower_mark_eV": -3.4, "upper_mark_eV": -0.7}, "N 2p": {"electrons_per_atom": 3.9, "centre_eV": -3.34, "lower_mark_eV": -5.0, "upper_mark_eV": -1.4}}, "states_at_the_fermi_level_per_eV_per_atom": 0.36, "mean_states_per_eV_per_atom_in_ranges_from_the_fermi_level": {"−1.5 to 0 eV": 0.89, "−0.3 to 0 eV": 0.28, "0 to 0.3 eV": 0.62, "0 to 1.5 eV": 0.69}, "shares_at_the_fermi_level_percent": {"Pu 5f": 59, "Ni 3d": 19, "N 2p": 11, "Pu 6d": 7, "Sr 4d": 3, "the rest": 2}, "states_at_the_fermi_level_per_eV_per_atom_of_its_element": {"Sr 4d": 0.076, "Ni 3d": 0.55, "Pu 6d": 0.094, "Pu 5f": 0.85, "N 2p": 0.08}}, "structure": {"cell": {"a": 3.483, "b": 11.562, "c": 11.498}, "sites": [["Sr", "4c", 0, 0.0949, 0.25], ["Ni", "4c", 0, 0.8231, 0.25], ["Pu", "8f", 0, 0.3677, 0.0575], ["N", "4a", 0, 0, 0], ["N", "4c", 0, 0.4185, 0.25], ["N", "8f", 0, 0.2582, 0.6051]], "relaxed_in": "r²SCAN", "starting_structure": "a calculated one from the Alexandria database"}, "ground_state": {"method": "r²SCAN", "program": "our DFT code", "energy_above_hull_meV_per_atom": 0, "magnetic_order": "ferrimagnetic"}, "notes_on_the_results": {"notes": ["Within 1.5 eV of the Fermi level the density of states, per eV and atom and averaged over about 0.1 eV, is highest (1.53) at −1.25 eV. It stays above half of that from −2.03 to −0.68 eV, which reaches beyond those 1.5 eV. Within 1.5 eV of the Fermi level it is lowest (0.25) at −0.25 eV.", "The remaining notes are on the crystal's structure and ground state.", "Without a U, r²SCAN may turn an insulating nitride with moments into a metal: in our tests HSE06 opened a gap of over 0.3 eV in 12 of 40 such metals."]}, "run_times": {"this_property": ["Our DFT code, r²SCAN single point with density of states, 2 runs (16 atoms, 363 k-points, 2,400-point k-mesh for the density of states, spin-polarised): 4.2 to 5.8 min each on 16 vCPUs (Intel Xeon).", "Of these, the runs added for the analysis of the shells (methods run: r²SCAN) used 92 vCPU-minutes.", "Of these, the runs added for the analysis of the Fermi level (methods run: r²SCAN) used 67 vCPU-minutes.", "A calculation may also rest on runs that weren't added for it."]}}